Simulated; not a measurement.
{"formula": "Zr5Si3", "space_group": "P6_3/mcm", "property": "dilute substitutional solute", "of": {"solute": "Bi"}, "method": {"name": "r²SCAN supercell, relaxed in a fixed cell and corrected for its strain", "program": "dft", "known_error": "In pure non-magnetic metals, plain r²SCAN missed 22 measured heats of solution by 0.13 eV on average and up to 0.5, 32 changes of volume by 0.6 Å³ and up to 3.8, with transition metals' the worst, and 18 bindings with a vacancy by 0.07 eV and up to 0.2, and all three heats at saturation were 0.3 to 0.7 eV too high; no compound was checked."}, "notes": ["One atom of Bi took the place of one of Si or Zr in a supercell of 48 atoms that repeats every 9.7 Å, and the atoms were relaxed in the fixed cell. Each of three unlike sites was calculated.", "An element's sites are numbered in the order in which the structure lists them."], "structure": {"cell": {"a": 7.998, "c": 5.572}, "sites": [["Zr", "4d", "1/3", "2/3", 0], ["Zr", "6g", 0.2544, 0, 0.25], ["Si", "6g", 0.6114, 0, 0.25]], "relaxed_in": "r²SCAN", "starting_structure": "a measured one from the Crystallography Open Database"}, "values": {"replaces": "Si", "heat_of_solution_from_its_element_eV": -0.37, "chemical_potential_of_the_replaced_atom_for_that_heat_from_its_element_eV": -1.84, "heat_of_solution_at_saturation_eV": 0.56, "change_of_volume_Å3_per_solute_atom": 11.8}, "ground_state": {"method": "r²SCAN", "program": "dft", "energy_above_hull_meV_per_atom": 22, "magnetic_order": "none"}, "notes_on_the_results": {"notes": ["Its heat of solution on Si is −0.37 eV, counted from rhombohedral Bi (space group R-3m), so dissolving it gives off heat. By these energies the host lies above a mixture of other phases, and so can't grow in equilibrium. The conditions that those would set stand in for its growth, with a chemical potential, counted from the element at 0 K, of −1.84 eV for Si. The heat would be 2.79 eV on Zr2 and 3.18 eV on Zr1. At saturation the heat on Si is 0.56 eV, with chemical potentials, counted from the elements at 0 K, of −0.93 eV for Bi and −1.84 eV for Si, in equilibrium with solid Zr₃Si₂ from the Materials Project, solid Zr₂Si from the Materials Project and solid Zr₅Si₂Bi from Alexandria. That heat depends on how stable solid Zr₅Si₂Bi really is, for which only a predicted structure was used. The higher the heat at saturation, the less dissolves. The host lies 22 meV per atom above its competing phases of other formulas, and is taken as level with them for the chemical potentials, which is a convention: setting them by the host and some of those phases could move a heat by many times that much.", "With the Bi on Si, relaxing moves the nearest atoms: 9 Zr by 0.11 Å outwards on average. The Bi stays on the site, and as nearest neighbours has 9 Zr at 2.86 to 3.10 Å and 2 Si at 3.31 Å. By the cell's stress and the host's bulk modulus, each atom of Bi would swell the crystal by 11.8 Å³, or 61% of a mean atom's volume. For the fixed cell's strain, 0.04 eV has been taken off its energy there. For a large misfit, larger cells changed the heats by up to 0.2 eV in our three tests, and may change them by more. This state has no moments, and no run started with one on the solute.", "On Zr2 the Bi would change the volume by +6.2 Å³, and has 5 Si at 2.86 to 3.30 Å and 2 Zr at 3.33 Å. On Zr1 it would change the volume by +7.3 Å³, and has 8 Zr at 2.74 to 3.36 Å and 6 Si at 2.97 Å.", "No site between the atoms was calculated. Each cell was relaxed again after the Bi had been pushed 0.3 Å off its place, so that no symmetry could hold it. That gained no more than 0.02 eV. A lower form may still have been missed. Zero-point motion and the entropy of vibrations are left out."]}, "run_times": {"this_property": ["Choice of a supercell: 3 s on 16 vCPUs (AMD EPYC).", "r²SCAN single point (16 atoms, 588 k-points): 13 s on 16 vCPUs (AMD EPYC).", "r²SCAN single point, 8 runs: from 13 s (16 atoms, 588 k-points) to 2.1 min (48 atoms, 196 k-points) on 16 vCPUs, summing to 8.0 min.", "r²SCAN relaxation in a fixed cell, 9 runs (48 atoms, 3×3×3 k-mesh): from 25 s to 55 s (both of those: 5 steps) on 16 vCPUs (AMD EPYC), summing to 6.2 min.", "Together these used 3.8 vCPU-hours.", "Its runs, timed or not, include those on the perfect crystal, but not any shared ones behind its elements' energies and its competing phases."]}}